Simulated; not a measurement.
{"formula": "CoPdIrO6", "space_group": "P-31c", "property": "relaxed structure and formation energy", "method": {"name": "r²SCAN+U (U = 2.3 eV on Co)", "program": "our DFT code", "known_error": "On oxides and halides with a U in our tests, it missed measured formation enthalpies by 0.03 eV per atom and volumes by 1% on average. Its competing phases and elements may have used any of our builds. Put on one zero, their energies agreed within 0.13 meV per atom in nine of ten, but about one magnetic run in fifty ended in another state."}, "notes": ["A learned potential took the relaxation's first steps, and DFT finished it. No distortion of lower symmetry was looked for, except any that an order of spins or orbitals brings, so the crystal may be unstable against one.", "The hull is built from a list of measured and predicted phases of these elements, in the same method. Most of those were relaxed by a learned potential and then loosely by DFT, which in a few left the potential's cell as it was.", "The energies of the metals with a U, and of O₂, F₂ and Cl₂, each have a shift that is fitted to measured formation enthalpies.", "Our list of phases has no other structure of this formula, so none was compared.", "The magnetic orders were compared without spin–orbit coupling, which is strong on Ir, and can change which is lowest.", "r²SCAN+U can choose the wrong magnetic order, or give one to a crystal that really has none."], "caution": "Some of these results are doubtful; see the notes after them.", "structure": {"cell": {"a": 5.067, "c": 8.695}, "sites": [["Co", "2b", 0, 0, 0], ["Pd", "2c", "1/3", "2/3", 0.25], ["Ir", "2d", "2/3", "1/3", 0.25], ["O", "12i", 0.0092, 0.3534, 0.6283]], "relaxed_in": "r²SCAN+U (U = 2.3 eV on Co)", "before_relaxation": {"source": "a calculated one from the Alexandria database", "space_group": "P-31c", "cell": {"a": 5.135, "c": 8.714}, "sites": [["Co", "2b", 0, 0, 0], ["Pd", "2c", "1/3", "2/3", 0.25], ["Ir", "2d", "2/3", "1/3", 0.25], ["O", "12i", 0.0102, 0.3527, 0.6267]]}}, "values": {"formation_energy_eV_per_atom": -0.803, "energy_above_hull_meV_per_atom": 84, "band_gap_eV": 0.0, "states_at_fermi_level_per_eV_per_atom": 0.09, "unenhanced_sommerfeld_coefficient_mJ_per_K2_per_mol_of_atoms": 0.21, "density_g_per_cm3": 7.79, "volume_Å3_per_atom": 10.74, "magnetic_order": "ferrimagnetic", "kind_of_order_is_decided_in_this_method": false, "net_moment_μB_per_formula_unit": 0.01, "formation_energy_with_spin_orbit_eV_per_atom": -0.816, "band_gap_with_spin_orbit_eV": 0.0, "states_at_fermi_level_with_spin_orbit_per_eV_per_atom": null, "dimensions_of_bonding": 3, "is_polar": false, "nearest_neighbours_Å": {"Ir–O": 1.93, "Pd–O": 1.99, "Co–O": 2.09}, "neighbours": {"Co": "6 O at 2.09 Å [CoO₆ octahedron, angles 86 to 94°]", "Pd": "6 O at 1.99 Å [PdO₆ octahedron, angles 82 to 94°]", "Ir": "6 O at 1.93 Å [IrO₆ octahedron, angles 85 to 93°]", "O": "1 Ir at 1.93 Å, 1 Pd at 1.99 Å and 1 Co at 2.09 Å"}, "shortest_distances_of_other_pairs_Å": {"Pd–Ir": 2.93, "Co–Pd": 3.64, "Co–Ir": 3.64}, "lowest_mixture_of_other_formulas": [{"formula": "CoIrO4", "space_group": "I4_1md", "share_of_atoms": 0.667, "formation_energy_eV_per_atom": -1.057, "structure_is_from": "Alexandria"}, {"formula": "PdO2", "space_group": "Pnnm", "share_of_atoms": 0.333, "formation_energy_eV_per_atom": -0.547, "structure_is_by_analogy": true}], "energy_above_that_mixture_meV_per_atom": 84}, "notes_on_the_results": {"notes": ["The values with spin–orbit coupling rest on a further run, with no atom moved and the spins started along c. All the others leave it out. In our tests on six compounds, our DFT code and VASP differed by 0.01 eV per atom on average in the coupling's effect on the formation energy. The states vary steeply with energy near the Fermi level, so their average can be far from the density at that level itself.", "The states at the Fermi level are averaged over about 0.1 eV. Its bands overlap so little that this average may be what gives it most of them, so they and the Sommerfeld coefficient are only rough.", "Another order lies about as low in the rougher runs, and the net moment is small, so the kind of order isn't decided.", "Through its 6 O, Co shares corners with 6 Pd and 6 Ir. Through its 6 O, Pd shares edges with 3 Ir, and corners with 6 Co. Through its 6 O, Ir shares edges with 3 Pd, and corners with 6 Co.", "The formation energy is relative to Co's fitted energy, fcc Pd (ferromagnetic in r²SCAN, unlike the real metal; the moments lower that metal by about 10 meV per Pd atom), fcc Ir and O₂'s fitted energy.", "The Co and Ir ions lie on a symmetry axis and, by a rough count from the net moment, may have their d level partly filled, and no run started from a Jahn–Teller distortion that alternates from ion to ion. So r²SCAN+U could have missed a gap that needs such a distortion, or an order of the orbitals or charges.", "Occupations of the d shells' natural orbitals, out of 1 for each spin, with U = 2.3 eV on Co: Co, majority 0.99 × 3, 0.96 × 2 and minority 0.99 × 2, 0.12 × 2, 0.05.", "The electrons with a U may settle in several states, and this is the lowest that a search found in this cell.", "Any gap is under 0.05 eV, as the valence and conduction bands touch or nearly do. They are at most 0.03 eV apart.", "With spin–orbit coupling it has no gap, as the valence and conduction bands, of both spins together, overlap by at least 0.06 eV.", "The crystal comes out as a metal with its U, which suits insulators: a U favours moments, and an order of charges or orbitals that would open a gap can be missed."]}, "run_times": {"relaxation_and_ground_state": ["The learned potential PET-OMat, first guess at the structure, which DFT may not use (18 atoms): 18 s on 4 vCPUs (AMD EPYC).", "Our DFT code, r²SCAN+U single point, 6 runs (18 atoms): from 15 s (48 k-points, spin-polarised, light settings) to 34 s (48 k-points, spin-polarised) on 4 vCPUs (Intel Xeon), summing to 2.5 min.", "Our DFT code, r²SCAN+U single point, 15 runs (spin-polarised): from 6 s (18 atoms, 196 k-points, light settings) to 3.3 min (36 atoms, 300 k-points) on 16 vCPUs, summing to 8.7 min.", "Our DFT code, r²SCAN+U search for the lowest filling of the orbitals, 2 runs (18 atoms, 18 k-points, spin-polarised, light settings): 29 to 83 s each on 4 vCPUs (Intel Xeon).", "Our DFT code, r²SCAN+U relaxation, 4 runs (spin-polarised): from 15 s (18 atoms, 320 k-points, 6 steps) to 50 s (36 atoms, 54 k-points, 6 steps) on 16 vCPUs, summing to 2.0 min.", "Our DFT code, r²SCAN+U single point with band energies, 6 runs (18 atoms, 600 k-points, spin-polarised): from 12 s (bands at 44 k-points) to 60 s (bands at 153 k-points) on 16 vCPUs, summing to 3.3 min.", "Our DFT code, r²SCAN+U single point with density of states (18 atoms, 144 k-points, 1,152-point k-mesh for the density of states, spin-polarised): 18 s on 16 vCPUs (AMD EPYC).", "Our DFT code, r²SCAN+U+SOC single point with density of states (18 atoms, 144 k-points, 1,152-point k-mesh for the density of states): 85 s on 16 vCPUs (Intel Xeon).", "Our DFT code, r²SCAN+U+SOC single point with band energies (18 atoms, 144 k-points, bands at 20 k-points): 42 s on 16 vCPUs (Intel Xeon).", "Together these used 4.7 vCPU-hours."]}}